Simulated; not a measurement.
{"defect": "a dangling bond on Ge, backed by three Ge", "passivant": "NH₂", "place": "1.4 Å into the Ge from interface 2, Ge(001) under GeO₂", "stack": "GeO₂ on Ge(001)", "series": ["one dangling bond's passivants (at H102, a dangling bond on Ge, backed by three Ge) in a stack of GeO₂ on Ge(001), by the passivant", "NH₂ on the dangling bonds in a stack of GeO₂ on Ge(001)"], "model": "The clean cell has 193 atoms and is 11.4 × 11.4 Å in the plane. It repeats 18 Å of Ge and 11 Å of amorphous GeO₂, with no vacuum. In the plane the Ge has r²SCAN's lattice constant (a = 5.677 Å). The film is one small, fully bonded network of about 3.6 g/cm³, which stands in for the glass. The channel's atoms with one, two and three bonds to O number 4, 4 and 0 at interface 1, and 1, 4 and 3 at interface 2. The cell is one of 48 networks that were annealed by switching bonds under a model of springs, with six H atoms on chosen sorts of site. The learned potential PET-MAD relaxed the lowest, and r²SCAN chose among eight for a low energy, a clean gap, a small field in the channel and a usual density. The cell was aged until 47 anneals and pushes with PET-MAD proposed nothing that r²SCAN put 0.01 eV lower. r²SCAN then relaxed its atoms and its period. A real interface has many local structures, and this is only one.", "method": "Plane-wave PAW DFT in our DFT code, with waves that fade out about a cutoff of 510 eV and end at 561, the one k-point (¼, ¼, ¼) and 0.01 eV of Gaussian smearing. The meta-GGA r²SCAN and the screened hybrid HSE06 each relaxed all the atoms, at a fixed lattice. The learned potential PET-MAD, which knows no charge, relaxed 11 starts of the bare defect and 64 with the passivant, and proposed their forms. Rough neutral single points, and then the relaxed states' orbitals, suggested which charges could be stable with the Fermi level between about -1.6 and 2.0 eV on HSE06's scale below. No charge past ±4 was tried, nor past ±2 in a cell that differs from the clean one only by an O atom or an added H. r²SCAN relaxed the likeliest forms, and any that were built by rule, with the charge +1, 0 or −1 when bare and 0 with the passivant. In each charge that the passivated one held, it also relaxed any new form among the lowest two that another learned potential found from those forms and 32 or more distortions. For the passivated defect that search had two rounds, whose starts and forms are counted together, repeats included. The second had more and other distortions, and handed up to twice as many forms to r²SCAN. HSE06 relaxed the lowest of them, and further starts. Each charge's lowest state was then solved again with a free spin and a search for lower electronic states. A charge counts only if it stays at the defect, and its periodic images are removed by this study's own solution of Komsa and Pasquarello's model for layered dielectrics. The single points are only of the charges that HSE06 holds. So small a cell can't show a shallow level. A layer's band edges are calculated apart, in the same functional on a k-mesh, and lined up by the potential at its inner atoms. They are the bulk material's, and lack a thin layer's confinement, though a monolayer's are those of the lone sheet. A crystal's have r²SCAN's shift from spin–orbit coupling, which nothing else has, and a glass's lie in the tails of its bands. No energy has vibrations or temperature.", "known_errors": "Against 10 measured activation energies of H₂'s reaction with dangling bonds and of the H's loss, with zero-point terms, HSE06 was 0.35 eV off on average (16% of their size). That missed our marks, but beat predicting no change between like cases. The others' mean misses were: HISS 0.36 eV (17%), r²SCAN 0.39 eV (18%). At the Si and Ge of a channel, its barriers counted from H₂ in the gas were on average 0.33 eV too low (21%), and its energies to free an H atom 0.48 eV too high (18%). Some of the measured barriers count from H₂ dissolved in the oxide, which could move that first error by 0.1 eV (6%) either way. Those are all in Si, SiGe, SiC or SiO₂, and no other material's, passivant's or step's energy was checked. r²SCAN's anharmonic X–H stretches were on average 2.6% from 12 measured ones, some of them on free surfaces. That failed our check, as it did no better between like cases than predicting no change. Against 10 measured levels of dangling bonds at Si and SiC under SiO₂, HSE06 was 0.58 eV off on average (28% of the gap). That failed our check, as it did no better between like cases than predicting no change. On Si its +1/0 levels were on average 0.31 eV too low (28%), and its 0/−1 levels 0.13 eV too high (12%). On SiC those of a C adatom over a second-layer C, which may not be the measured centre, were 2.01 eV too high (62%). Against 46 measured levels of main-group defects in bulk crystals, placed in the middle of such stacks' channels, HSE06 gave a value for 43, and was 0.13 eV off on average (7% of the gap). That missed our marks, but beat predicting no change between like cases. Against 24 measured levels of transition metals placed likewise, HSE06 was 0.18 eV off on average (13% of the gap). That passed our check. Against 9 measured levels in insulators, which are less surely assigned, HSE06 gave a value for 7, and was 0.54 eV off on average (8% of the insulator's calculated gap), mostly too low. That missed our marks, but beat predicting no change between like cases. Against 36 measured valence offsets at insulators, HSE06 was 0.73 eV off on average (36% of their size), mostly too low. That missed our marks, but beat predicting no change between like cases. HSE06's isotropic hyperfine couplings were a median of 22% from 9 measured ones. That missed our marks, but beat predicting no change between like cases. This stack's HSE06 barrier for holes from Ge into amorphous GeO₂, as a mean over its interfaces, is 0.64 eV (16%) under the median of 3 laboratories' measurements, which span 0.9 eV. A 4×4 k-mesh moved r²SCAN's formation energies of seven defects by up to 0.03 eV (about 1%) in a stack on Si that is 12 Å wide, and a Si vacancy's by 0.18 eV (about 5%) in one of 11 Å. The search for forms had one round unless the method says two, and it can miss a lower one, above all in a glass. After one round, a harder search put some charge over 0.1 eV lower in r²SCAN in 18 of 70 random defects, by 0.55 eV on average (19% of those formation energies) and up to 1.3. After two, a third round did so in 8 of 50 others, by 0.47 eV on average (23% of those formation energies) and up to 1.0. A state with fewer than two unpaired electrons had our DFT code's light search for lower electronic states, and its standard one lowered none of 180 such states. In 139 defects, VASP's r²SCAN levels on the same structures differed by 0.02 eV on average (0.8% of the first layer's HSE06 gap). In 73 cases drawn at random, a wider search from another seed found a passivated form over 0.1 eV lower in r²SCAN for 21, by up to 3.44 eV (74% of its binding energy). In 69 cases, VASP's r²SCAN binding energy on the same structures differed by 0.03 eV on average (0.5%).", "notes": ["The stack was built round an H atom at this site, so a larger passivant may have less room than one that was there as the insulator grew.", "In each charge the search preferred forms in which the passivant stays as a cap on that atom. One with other bonds can be lower.", "In HSE06 the passivant isn't only a cap, as it also bonds to other atoms: in charge 0, Ge123. Such a charge's energies aren't those of one bond.", "Bare: At a level outside the gap of Ge, one of the two charges would in time give its carrier to those bands. It stays at the defect here, since this thin cell's gap is wider or its own atoms hold it.", "With the passivant: No other charge was run, as no form had an orbital at the defect that could take one in that range. This cell can't show a shallow level.", "With the passivant: The defect may have further levels in its own layer's wider gap, since a charge whose orbital lies in the bands of Ge can't be kept on it here.", "With the passivant: In charge 0 it lies 0.2 Å into the amorphous GeO₂ from interface 2, Ge(001) under GeO₂."], "conventions": "Edges, levels and orbitals count from each functional's own valence edge of Ge, where that layer comes nearest to the bare defect. A built-in field makes that edge vary with depth, which moves any energy that changes the charge. A binding energy is what it takes to remove the passivant, and a reaction energy is negative where passivation gives energy off. An energy at an edge or at mid-gap has the Fermi level there in Ge, and each defect in its lowest held charge. Atoms keep their numbers in the clean stack, added ones follow those, and z runs across the layers. Each near atom is at its periodic image nearest the defect, so a bond may cross the cell's edge. An IAO charge is an atom's charge in our DFT code's intrinsic atomic orbitals.", "band_edges_eV": {"HSE06": {"Ge": {"valence": 0.0, "conduction": 0.67}, "amorphous GeO₂": {"valence": -3.17, "conduction": 2.01}}, "HISS": {"Ge": {"valence": 0.0, "conduction": 0.93}, "amorphous GeO₂": {"valence": -3.66, "conduction": 2.62}}, "TASK": {"Ge": {"valence": 0.0, "conduction": 0.73}, "amorphous GeO₂": {"valence": -2.78, "conduction": 2.45}}, "r²SCAN": {"Ge": {"valence": 0.0, "conduction": 0.26}, "amorphous GeO₂": {"valence": -2.48, "conduction": 1.46}}, "G₀W₀ from HSE06, in the bulk crystal, on HSE06's scale, with no like correction to the defect's levels": {"known_error": "G₀W₀'s edges aren't shown to be better than the hybrids'.", "Ge": {"valence": -0.51, "conduction": 0.27}}}, "binding_energy_eV": {"against a free NH₂ radical": {"with both in charge 0": {"HSE06": 2.85, "HISS": 2.89, "r²SCAN": 2.97}, "at the valence edge": {"HSE06": 2.85, "HISS": 2.89, "r²SCAN": 2.9}, "at mid-gap": {"HSE06": 2.64, "HISS": 2.78, "r²SCAN": 2.77}, "at the conduction edge": {"HSE06": 2.31, "HISS": 2.32, "r²SCAN": 2.64}}}, "reaction_energy_at_mid-gap_eV": {"exchanging atoms with N₂ molecules and H₂ molecules": {"HSE06": -1.16, "HISS": -1.43, "r²SCAN": -1.29}, "from NH₃, giving off 1/2 H₂": {"HSE06": -0.05, "HISS": -0.2, "r²SCAN": -0.3}}, "effect on the gap of Ge": {"bare, it has a deep level in the gap; with the passivant, it is neutral across the gap": ["HSE06", "HISS"], "bare, it has the charge −1 across the gap, as a fixed charge or an ionised acceptor; with the passivant, it is neutral across the gap": ["r²SCAN"]}, "lowest_held_charges_as_the_Fermi_level_rises_through_that_gap": {"bare": {"HSE06": ["0", "−1"], "HISS": ["0", "−1"], "TASK": ["0", "−1"], "r²SCAN": ["−1"]}, "passivated": {"HSE06": ["0"], "HISS": ["0"], "r²SCAN": ["0"]}}, "charge_transition_levels_eV": {"bare": {"+1/0": {"HSE06": -0.31, "HISS": -0.3, "TASK": -0.68, "r²SCAN": -0.46}, "0/−1": {"HSE06": 0.12, "HISS": 0.36, "TASK": 0.06, "r²SCAN": -0.07}}, "passivated": "No deep level was found."}, "agreement_of_the_functionals": {"spread_of_the_binding_energy_at_mid-gap": "0.14 eV, or 5% of HSE06's binding energy", "all_give_the_reaction_with_the_elements_one_sign": true, "all_give_one_effect_on_the_gap": false}, "bare_at_mid-gap_in_HSE06": [{"charge": "−1", "net_spin_moment_mu_B": 0, "atoms": [{"atom": "Ge4", "bonds_angstrom": {"Ge15": 2.531, "Ge10": 2.557, "Ge3": 2.623}, "bond_angles_degrees": [92.8, 101.0, 101.4], "iao_charge": -0.02, "iao_charge_in_the_clean_stack": 0.12}], "largest_move_of_a_host_atom_angstrom": {"within 5 Å": 0.46, "beyond": 0.07}, "localised_orbitals": [{"eV": -0.22, "spin": "both", "filling": 1.0, "share_on_the_near_atoms": 0.64, "largest_shares": {"Ge4": 0.28, "Ge15": 0.07, "Ge3": 0.07, "Ge10": 0.05}}], "included_correction_for_periodic_images_eV": 0.04}], "passivated_in_HSE06": [{"charge": "0", "net_spin_moment_mu_B": 0, "atoms": [{"atom": "N194", "bonds_angstrom": {"H195": 1.02, "H196": 1.024, "Ge4": 1.944, "Ge123": 2.015}, "bond_angles_degrees": [106.6, 107.1, 107.2, 107.3, 112.5, 115.7], "iao_charge": -0.73}, {"atom": "H195", "bonds_angstrom": {"N194": 1.02}, "iao_charge": 0.33}, {"atom": "H196", "bonds_angstrom": {"N194": 1.024}, "iao_charge": 0.32}, {"atom": "Ge4", "bonds_angstrom": {"N194": 1.944, "Ge15": 2.496, "Ge10": 2.5, "Ge3": 2.552}, "bond_angles_degrees": [99.7, 104.9, 110.9, 110.9, 112.2, 118.3], "iao_charge": 0.37, "iao_charge_in_the_clean_stack": 0.12}], "new_bonds_angstrom": {"Ge4–N194": 1.94, "Ge123–N194": 2.02, "N194–H195": 1.02, "N194–H196": 1.02}, "largest_move_of_a_host_atom_angstrom": {"within 5 Å": 0.82, "beyond": 0.34}, "included_correction_for_periodic_images_eV": 0.0, "near_atoms_angstrom": {"N194": [0.23, 0.24, -0.27], "H195": [-0.64, 0.33, -0.79], "H196": [0.66, -0.65, -0.55], "Ge4": [-0.24, 0.08, 1.61], "Ge123": [1.31, 1.89, -0.66], "O171": [-0.35, 2.66, -0.44], "O162": [2.75, 0.74, -0.91], "Ge3": [-2.04, -1.72, 1.46], "O173": [2.03, -2.06, -1.12], "O154": [1.88, 2.46, 0.91], "O163": [-1.41, -2.06, -2.1], "O169": [-2.58, 1.37, -1.56], "Ge113": [2.84, -0.68, -1.88], "Ge15": [1.7, -0.71, 2.95], "O132": [1.7, -0.5, -3.19], "Ge128": [-2.79, -2.15, -0.98], "Ge10": [-1.05, 2.13, 2.8], "Ge120": [-1.88, 2.94, -1.18], "O159": [1.71, 2.98, -2.0], "Ge111": [2.46, -3.31, 0.03], "O184": [0.94, -4.15, 0.3], "O175": [-1.21, -0.18, -4.26], "Ge19": [-2.51, 0.78, 4.3]}}], "hydrogen's_vibrations_in_r²SCAN": {"charge": "0", "stretches_with_only_that_bond's_atoms_moving_per_cm": [{"bond": "N194–H196", "length_angstrom": 1.026, "with_H": {"harmonic": 3314, "anharmonic_fundamental": 3122}, "with_D": {"harmonic": 2422, "anharmonic_fundamental": 2320}}]}, "higher_forms_with_the_passivant": {"charge 0": {"r²SCAN": [{"eV_higher": 0.76, "net_spin_moment_mu_B": 0, "new_bonds_angstrom": {"Ge4–N194": 1.85, "N194–H195": 1.01, "N194–H196": 1.02}}, {"eV_higher": 0.84, "net_spin_moment_mu_B": 0, "new_bonds_angstrom": {"Ge4–N194": 1.82, "N194–H195": 1.02, "N194–H196": 1.01}}]}}, "run_times": ["r²SCAN relaxation in our DFT code, 10 runs (192 to 193 atoms): 119 to 447 s each on 16 vCPUs (AMD EPYC, Intel Xeon).", "search of the defect's forms with the learned potential PET-MAD, 3 runs (192 to 195 atoms): 205 to 405 s each on 16 vCPUs (AMD EPYC).", "r²SCAN single point with a search for lower states in our DFT code, 4 runs (192 to 193 atoms): 159 to 377 s each on 16 vCPUs (AMD EPYC, Intel Xeon).", "r²SCAN rough single points on the proposed forms in our DFT code, 3 runs (192 to 195 atoms): 76 to 198 s each on 16 vCPUs (AMD EPYC, Intel Xeon 6975P-C).", "HSE06 relaxation in our DFT code (193 atoms): 317 s on 32 vCPUs (AMD EPYC).", "HSE06 single point with a search for lower states in our DFT code, 4 runs (192 to 193 atoms): 43 to 49 s each on one H200.", "HSE06 relaxation in our DFT code, 3 runs (192 atoms): 15 to 25 s each on one H200.", "HISS single point with a search for lower states in our DFT code, 4 runs (192 to 193 atoms): 60 to 92 s each on one H200.", "TASK single point with a search for lower states in our DFT code, 4 runs (192 to 193 atoms): 150 to 349 s each on 16 vCPUs (AMD EPYC, Intel Xeon).", "r²SCAN relaxation in our DFT code, 6 runs (195 atoms): 13 to 19 s each on one H100.", "relaxations with a learned potential, and not DFT, 2 runs (195 atoms): 6 to 12 s each on one shared H100.", "r²SCAN single point with a search for lower states in our DFT code (195 atoms): 14 s on one H100.", "HSE06 relaxation in our DFT code (195 atoms): 31 s on one H100.", "HSE06 single point with a search for lower states in our DFT code (195 atoms): 52 s on one H100.", "HISS single point with a search for lower states in our DFT code (195 atoms): 58 s on one H100.", "r²SCAN displacements of hydrogen in our DFT code (195 atoms): 563 s on 16 vCPUs (AMD EPYC 9755)."]}